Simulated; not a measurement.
{"material": "amorphous Si₆₈H₁₈N₁₄ at 2.015 g/cm³", "family": "covalent amorphous films", "design": {"base": "Si", "second": "H", "second_percent": 18, "third": "N", "third_percent": 14, "fourth": null, "fourth_percent": 0, "packing": 85}, "nominal_atomic_percent": {"H": 18.0, "N": 14.0, "Si": 68.0}, "method": "One cell of this glass, which learned potentials quenched from the melt and DFT then relaxed. One cell's values scatter about the glass's. Springs hindered gas molecules from forming while it was hot, and where there is Si they also hinder any O from bonding to C or H. The density is an input. So fast a quench leaves far more dangling bonds than a real film has, and the composition may really crystallise or unmix. VASP then calculated the cells in r²SCAN+rVV10 at one k-point, without spin. A cell counts as relaxed if no force is over 0.15 eV/Å. A learned potential proposes how the ions follow a strain or a field, and directions in which it slides are pinned. That can leave one cell's modulus a fifth too high. The moduli are Voigt's averages, an upper bound. Neighbours are counted within 0.4 Å of the sum of their covalent radii but not across four-membered rings, and their means are over the atoms other than hydrogen. The mean bond length averages each kind of bond's median, and leaves out bonds to hydrogen. The formation energy is from the elements' crystals and molecules, whose runs had their own cutoff and k-meshes, with no correction. The electrons' responses are plain r²SCAN's. The spectrum is of independent electrons on a finer mesh, with the empty bands raised by HSE06's shift. The index is at 633 nm, from ε∞ in a finite field, with that spectrum's dispersion. A defect's absorption can pull a cell's index below √ε∞.", "check_against_measurements": {"summary": "Against measurements on deposited films, at their measured densities, this method's mean error, and its root-mean-square error in a change, were: Young's modulus 15% high and 31% (9 cases, and 4 with no value); index 31% high and 76% (10 cases, and 7 with no value); dielectric constant κ 4% low and 23% (13 cases, and 1 with no value). Over amorphous materials of all sorts, they were 1% high and 2% for 50 bond lengths, and 1% high and 13% for 53 coordination numbers. The index did no better than predicting no change. No formation energy or thermal conductivity was compared.", "properties": {"Young's modulus": {"bar": "missed, with an error in a change of 31%, against a bar of 22% and 143% for predicting no change", "least_change_taken_as_resolved": "37%"}, "dielectric constant κ": {"bar": "missed, with an error in a change of 23%, against a bar of 15% and 40% for predicting no change", "least_change_taken_as_resolved": "27%"}, "mean bond length": {"bar": "missed, with an error in a change of 2.7% among films, against a bar of 2% and 22% for predicting no change", "least_change_taken_as_resolved": "4%"}, "mean coordination number": {"bar": "missed, with an error in a change of 13% (15% among films), against a bar of 10% and 69% for predicting no change", "least_change_taken_as_resolved": "17%"}}, "failed": {"refractive index": "an error in a change of 76%, against a bar of 3.5% and 18% for predicting no change"}}, "atoms_in_the_cell": {"H": 20, "N": 16, "Si": 76}, "density_g_per_cm3": 2.015, "youngs_modulus_gpa": 84.108, "mean_coordination": 3.815, "mean_bond_length_angstrom": 2.221, "formation_energy_ev_per_atom": -0.012, "pressure_gpa": -3.338, "bulk_modulus_gpa": 45.737, "shear_modulus_gpa": 35.236, "failures": [], "structure_from_the_learned_potential": {"cubic_cell_side_angstrom": 12.515, "positions_angstrom": {"H": [[10.096, 0.968, 6.88], [6.343, 3.797, 6.293], [12.012, 1.711, 12.268], [0.433, 5.095, 3.25], [4.075, 4.05, 1.533], [5.096, 2.127, 2.837], [11.689, 2.439, 6.724], [10.652, 4.026, 4.065], [1.453, 2.564, 7.759], [9.656, 8.465, 2.619], [2.423, 3.537, 5.788], [7.275, 3.669, 10.484], [3.687, 1.11, 1.627], [2.05, 6.538, 4.877], [2.184, 3.404, 3.068], [1.614, 8.379, 2.764], [0.253, 3.366, 1.275], [10.616, 12.483, 8.101], [0.369, 2.438, 4.658], [4.438, 8.525, 7.204]], "N": [[8.854, 4.249, 5.96], [3.378, 6.759, 1.092], [6.478, 4.912, 1.049], [5.765, 2.878, 2.955], [3.38, 8.912, 11.707], [6.274, 7.373, 5.569], [4.384, 9.173, 1.788], [7.597, 2.13, 7.794], [8.195, 4.044, 3.134], [5.774, 7.563, 12.211], [4.976, 5.651, 3.312], [9.55, 6.402, 4.213], [8.993, 6.205, 1.499], [7.233, 7.812, 3.274], [9.861, 0.557, 7.773], [7.522, 1.894, 4.977]], "Si": [[1.757, 4.768, 2.668], [3.579, 4.781, 11.408], [10.775, 11.487, 1.14], [2.415, 3.594, 7.278], [5.807, 5.751, 12.138], [8.738, 11.107, 2.438], [7.379, 2.486, 3.355], [6.912, 0.27, 5.492], [8.296, 0.894, 1.901], [2.691, 8.274, 10.239], [10.599, 0.934, 2.35], [7.143, 10.62, 0.728], [5.156, 10.749, 1.899], [0.759, 8.813, 1.609], [6.019, 1.231, 7.657], [10.207, 2.964, 10.124], [7.27, 0.302, 12.302], [9.342, 4.664, 4.328], [1.265, 12.367, 6.345], [12.359, 6.547, 9.075], [3.416, 6.391, 2.828], [5.037, 12.174, 9.227], [3.119, 9.015, 6.714], [10.945, 12.498, 4.563], [0.244, 7.985, 10.979], [12.306, 1.554, 5.7], [4.271, 8.104, 0.429], [8.836, 8.468, 10.189], [3.668, 2.53, 10.509], [0.499, 11.166, 1.82], [5.674, 10.992, 4.263], [8.148, 4.685, 1.481], [1.786, 11.907, 12.4], [10.412, 5.157, 9.006], [8.831, 7.266, 2.868], [12.431, 6.898, 0.459], [5.067, 0.777, 11.397], [2.524, 12.046, 8.557], [1.917, 9.755, 8.578], [5.338, 4.356, 2.228], [9.785, 3.691, 12.454], [9.162, 6.245, 10.6], [5.78, 7.039, 3.924], [9.03, 5.647, 7.076], [1.768, 5.769, 7.963], [6.638, 10.436, 9.66], [11.5, 2.599, 1.059], [8.876, 11.458, 4.947], [3.482, 6.191, 9.502], [11.872, 1.247, 10.682], [7.077, 5.145, 10.338], [7.027, 8.851, 4.77], [8.819, 1.428, 8.834], [3.486, 10.295, 4.794], [12.123, 8.43, 5.958], [1.727, 0.869, 10.422], [2.078, 5.67, 0.516], [6.883, 8.9, 11.604], [4.514, 3.123, 8.278], [12.41, 10.699, 5.238], [10.614, 11.7, 11.183], [8.357, 12.156, 10.359], [10.197, 5.992, 0.212], [3.887, 12.427, 0.741], [6.814, 6.844, 7.147], [5.523, 5.409, 8.558], [4.022, 8.543, 3.401], [1.697, 7.268, 6.13], [10.025, 7.309, 5.658], [8.834, 9.373, 6.102], [1.667, 11.543, 4.019], [1.855, 9.593, 12.219], [7.667, 8.893, 8.149], [7.626, 3.054, 6.288], [12.182, 8.821, 8.274], [11.019, 9.512, 10.238]]}}, "structure_relaxed_by_dft": {"cubic_cell_side_angstrom": 12.515, "positions_angstrom": {"H": [[10.218, 0.865, 6.924], [6.344, 3.785, 6.337], [12.053, 1.646, 12.228], [0.419, 5.045, 3.224], [4.052, 4.059, 1.512], [5.057, 2.158, 2.888], [11.585, 2.432, 6.799], [10.664, 4.012, 4.041], [1.497, 2.577, 7.615], [9.707, 8.466, 2.608], [2.591, 3.63, 5.745], [7.298, 3.67, 10.487], [3.885, 1.194, 1.689], [2.057, 6.505, 4.882], [2.204, 3.385, 3.069], [1.525, 8.383, 2.819], [0.291, 3.303, 1.149], [10.489, 12.242, 8.109], [0.365, 2.539, 4.787], [4.453, 8.62, 7.2]], "N": [[8.838, 4.247, 5.933], [3.353, 6.754, 1.076], [6.467, 4.91, 1.035], [5.746, 2.9, 2.971], [3.336, 8.944, 11.712], [6.282, 7.384, 5.571], [4.37, 9.17, 1.791], [7.62, 2.101, 7.795], [8.193, 4.035, 3.115], [5.746, 7.569, 12.203], [4.976, 5.69, 3.28], [9.534, 6.393, 4.201], [9.002, 6.195, 1.483], [7.26, 7.828, 3.275], [9.849, 0.433, 7.763], [7.508, 1.892, 4.973]], "Si": [[1.756, 4.738, 2.649], [3.589, 4.811, 11.392], [10.781, 11.517, 1.184], [2.482, 3.632, 7.233], [5.805, 5.762, 12.126], [8.719, 11.135, 2.44], [7.357, 2.487, 3.352], [6.873, 0.267, 5.451], [8.28, 0.912, 1.909], [2.627, 8.283, 10.266], [10.586, 0.994, 2.372], [7.124, 10.616, 0.743], [5.127, 10.752, 1.903], [0.726, 8.776, 1.612], [6.028, 1.216, 7.673], [10.202, 2.958, 10.091], [7.267, 0.291, 12.311], [9.349, 4.652, 4.301], [1.197, 12.361, 6.385], [12.379, 6.509, 9.11], [3.39, 6.404, 2.821], [5.011, 12.176, 9.255], [3.109, 9.034, 6.69], [10.94, 0.019, 4.582], [0.283, 8.009, 10.974], [12.282, 1.598, 5.775], [4.223, 8.116, 0.423], [8.842, 8.462, 10.196], [3.7, 2.557, 10.508], [0.484, 11.109, 1.81], [5.64, 10.982, 4.265], [8.142, 4.68, 1.463], [1.787, 12.007, 12.5], [10.435, 5.143, 8.967], [8.851, 7.276, 2.848], [12.462, 6.871, 0.415], [5.046, 0.781, 11.43], [2.49, 12.044, 8.567], [1.893, 9.743, 8.561], [5.314, 4.365, 2.22], [9.779, 3.658, 12.424], [9.187, 6.231, 10.571], [5.793, 7.057, 3.919], [9.025, 5.638, 7.064], [1.785, 5.773, 7.97], [6.617, 10.431, 9.671], [11.514, 2.563, 0.998], [8.871, 11.438, 4.955], [3.506, 6.243, 9.494], [11.884, 1.254, 10.624], [7.095, 5.145, 10.333], [7.012, 8.88, 4.764], [8.85, 1.374, 8.813], [3.442, 10.3, 4.753], [12.117, 8.413, 5.92], [1.752, 0.891, 10.429], [2.068, 5.639, 0.5], [6.867, 8.895, 11.622], [4.546, 3.13, 8.288], [12.392, 10.701, 5.252], [10.621, 11.69, 11.203], [8.369, 12.154, 10.385], [10.226, 5.957, 0.2], [3.886, 12.486, 0.818], [6.835, 6.845, 7.138], [5.535, 5.44, 8.556], [4.03, 8.533, 3.407], [1.715, 7.259, 6.122], [10.02, 7.296, 5.65], [8.827, 9.358, 6.11], [1.623, 11.569, 4.013], [1.872, 9.719, 12.333], [7.667, 8.893, 8.167], [7.63, 3.044, 6.293], [12.167, 8.775, 8.248], [11.032, 9.496, 10.235]]}}, "run_times": ["melt and quenches on learned NEPs in LAMMPS, and an anneal on PET-MAD-S 1.6, 6 runs (112 to 113 atoms): 3,618 to 4,423 s each on 4 vCPUs (AMD EPYC).", "r²SCAN+rVV10 relaxation in VASP, 6 runs (112 to 113 atoms): 311 to 954 s each on 16 vCPUs (AMD EPYC, Intel Xeon).", "r²SCAN response to a field in VASP, 4 runs (112 to 113 atoms): 1,121 to 1,400 s each on 16 vCPUs (AMD EPYC, Intel Xeon).", "r²SCAN+rVV10 force constants in VASP, 4 runs (112 to 113 atoms): 525 to 654 s each on 16 vCPUs (AMD EPYC, Intel Xeon).", "r²SCAN+rVV10 elastic constants in VASP, 6 runs (112 to 113 atoms): 824 to 1,446 s each on 16 vCPUs (AMD EPYC, Intel Xeon).", "HSE06 levels in VASP, 4 runs (112 to 113 atoms): 91 to 118 s each on 16 vCPUs (AMD EPYC, Intel Xeon).", "r²SCAN optical spectrum in VASP, 4 runs (112 to 113 atoms): 460 to 620 s each on 16 vCPUs (AMD EPYC, Intel Xeon).", "r²SCAN response to a field in VASP (again, by damped steps, as the Born charges had missed their sum rule) (112 atoms): 2,930 s on 16 vCPUs (AMD EPYC)."]}